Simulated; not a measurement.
{"formula": "Mg2Hg", "space_group": "Pnma", "property": "electric field gradients and quadrupole couplings", "method": {"name": "r²SCAN", "program": "dft", "known_error": "These runs use's own PAW data, which differ from the ground state's."}, "notes": ["The gradients are for atoms at rest. Vzz is the tensor's principal value of largest size. A coupling is the size of eQVzz/h, for the isotope's tabulated quadrupole moment Q (Stone, IAEA, INDC(NDS)-0833, 2021). A site's number counts its element's sites in the structure's order.", "Spin–orbit coupling is left out, which can move the gradients at and beside Hg. In our tests it moved some heavy elements' by next to nothing, and Bi's in Bi₂Se₃ by over half.", "We haven't compared a gradient at Hg with measurement, so the known error doesn't cover it."], "caution": "Some of these results are doubtful; see the notes after them.", "values": {"sites": {"Mg1": {"Vzz_1e21_V_per_m2": 0.79, "asymmetry": 0.03, "isotope": "25Mg", "quadrupole_coupling_size_MHz": 3.8, "highest_NQR_line_MHz": 1.14}, "Mg2": {"Vzz_1e21_V_per_m2": 0.81, "asymmetry": 0.2, "isotope": "25Mg", "quadrupole_coupling_size_MHz": 3.9, "highest_NQR_line_MHz": 1.16}, "Hg": {"Vzz_1e21_V_per_m2": 18.2, "asymmetry": 0.46, "Vzz_axis": "at 76° to its shortest bond (to Mg)", "isotope": "201Hg", "quadrupole_coupling_size_MHz": 170, "highest_NQR_line_MHz": 88.2}}}, "structure": {"cell": {"a": 6.181, "b": 4.605, "c": 8.812}, "sites": [["Mg", "4c", 0.0449, 0.25, 0.2088], ["Mg", "4c", 0.1765, 0.25, 0.5591], ["Hg", "4c", 0.2161, 0.25, 0.882]], "relaxed_in": "r²SCAN", "starting_structure": "a measured one from the Crystallography Open Database"}, "ground_state": {"method": "r²SCAN", "program": "dft", "energy_above_hull_meV_per_atom": 0, "magnetic_order": "none"}, "notes_on_the_results": {"notes": ["At Hg, a coarser mesh of k-points changes the gradient by 10%.", "At Mg1 and Mg2, a coarser mesh of k-points may change the gradient by up to a quarter, or by 0.04 × 10²¹ V/m² where it is small."]}, "run_times": {"this_property": ["r²SCAN single point with electric field gradients (12 atoms, 792 k-points): 86 s on 4 vCPUs (Intel Xeon).", "r²SCAN single point with electric field gradients on a coarser k-mesh as a check (12 atoms, 360 k-points): 38 s on 4 vCPUs (Intel Xeon).", "Together these used 8.3 vCPU-minutes."]}}